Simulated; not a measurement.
{"formula": "HfZr3O8", "space_group": "I-42m", "property": "orbital make-up of the electronic states", "method": {"name": "r²SCAN, with Löwdin's projections of the states", "program": "our DFT code", "known_error": "In our tests on 61 crystals, our DFT code and VASP agreed within 0.05 eV on a centre and 1 point on a share nine times in ten, but another choice of orbitals often changes a share by 10 to 60% of itself, and typically moves a centre by 0.1 eV, or by 0.3 for an early metal's d and 0.7 for a metal's p."}, "notes": ["Our DFT code projects the states on free atoms' orbitals, made orthogonal by Löwdin's method, and our own script averages over energy, so counts and shares are approximate.", "A shell's centre is the mean energy of the middle 80% of its filled states, over all its element's atoms, and its marks are the means around their 10% and 90% points. Its count includes its share of the bonds, so a formally empty shell has one too.", "What a shell has below the lowest energy that is counted, as in the 2s bands of N, O and F, is left out, so its count can be short.", "Energies are from the valence-band top, and states are counted down to −12 eV. A shell may have gaps between its marks, so its centre is a mean and needn't be a level. Weight in a distant band can pull a mark far out, and the centre too.", "The shares of the highest filled and the lowest empty state are means over any states that are degenerate with them. Those within 0.3 eV can differ, since a flatter band nearby can outweigh that state.", "The rest of the states lies in shells that aren't named, such as most elements' outer s, or in no orbital, as between the atoms. Most metals' empty p shells aren't projected on, so their neighbours' counts and shares take in part of that weight.", "These states are calculated without spin–orbit coupling, which would split Hf 5d.", "The remaining notes are on the crystal's structure and ground state.", "The gap in r²SCAN is typically 20 to 30% too narrow, by our tests."], "structure": {"cell": {"a": 5.084, "c": 10.444}, "sites": [["Hf", "2a", 0, 0, 0], ["Zr", "2b", 0, 0, 0.5], ["Zr", "4d", 0, 0.5, 0.25], ["O", "8i", 0.2487, 0.2487, 0.098], ["O", "8i", 0.2501, 0.2501, 0.8487]], "relaxed_in": "r²SCAN", "starting_structure": "an ordered model of a disordered alloy, made by putting other elements into a structure from the Materials Project or the Crystallography Open Database and relaxing it with the learned potential PET-OMat"}, "values": {"filled_shells": {"Hf 5d": {"electrons_per_atom": 1.6, "centre_eV": -3.16, "lower_mark_eV": -4.4, "upper_mark_eV": -1.0}, "Zr 4d": {"electrons_per_atom": 1.7, "centre_eV": -3.1, "lower_mark_eV": -4.4, "upper_mark_eV": -0.9}, "O 2p": {"electrons_per_atom": 4.9, "centre_eV": -2.12, "lower_mark_eV": -4.1, "upper_mark_eV": -0.4}}, "shares_within_0.3_eV_of_the_valence_band_top_percent": {"O 2p": 95, "Zr 4d": 2, "Hf 5d": 1, "the rest": 2}, "shares_within_0.3_eV_of_the_conduction_band_bottom_percent": {"Zr 4d": 86, "Hf 5d": 10, "O 2p": 3, "the rest": 1}, "shares_of_the_highest_filled_state_percent": {"O 2p": 96, "Zr 4d": 2, "the rest": 2}, "shares_of_the_lowest_empty_state_percent": {"Zr 4d": 86, "Hf 5d": 13}}, "ground_state": {"method": "r²SCAN", "program": "our DFT code", "energy_above_hull_meV_per_atom": 32, "magnetic_order": "none"}, "run_times": {"this_property": ["Our DFT code, r²SCAN single point with density of states (12 atoms, 6×6×6 k-mesh, 12×12×12 k-mesh for the density of states): 16 s on 16 vCPUs (AMD EPYC)."]}}